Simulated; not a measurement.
{"formula": "AgAu14Al", "space_group": "P4/mmm", "property": "electric field gradients and quadrupole couplings", "method": {"name": "r²SCAN", "program": "dft", "known_error": "In our tests on 74 crystals, 83 quadrupole couplings of various elements lay typically 10% from the measured ones, and within 25% four times in five, though small ones can be far off."}, "notes": ["Spin–orbit coupling is left out, which can move the gradients at and beside Au. In our tests it moved some heavy elements' by next to nothing, and Bi's in Bi₂Se₃ by over half."], "caution": "Some of these results are doubtful; see the notes after them.", "structure": {"cell": {"a": 5.841, "c": 8.124}, "sites": [["Ag", "1a", 0, 0, 0], ["Au", "1b", 0, 0, 0.5], ["Au", "1d", 0.5, 0.5, 0.5], ["Au", "2e", 0, 0.5, 0.5], ["Au", "2f", 0, 0.5, 0], ["Au", "8r", 0.2538, 0.2538, 0.2444], ["Al", "1c", 0.5, 0.5, 0]], "relaxed_in": "r²SCAN", "starting_structure": "a calculated one from the Alexandria database"}, "values": {"sites": null}, "ground_state": {"method": "r²SCAN", "program": "dft", "energy_above_hull_meV_per_atom": 16, "magnetic_order": "none"}, "notes_on_the_results": {"notes": ["The gradients are for atoms at rest. Vzz is the tensor's principal value of largest size, in 10²¹ V/m², and η its asymmetry. C_Q is the size of eQVzz/h, for ¹⁹⁷Au, which has spin 3/2 and Q = +547 mb (Stone, IAEA, INDC(NDS)-0833, 2021). A site's number counts its element's sites in the structure's order. None is given as a value, since a gradient at Au didn't settle.", "At Au1, Vzz = +2.15 along c and η = 0, so ¹⁹⁷Au has C_Q = 28.4 MHz and its NQR line at 14.2 MHz.", "The gradient at Au2 didn't settle, since its Vzz of about −0.37 changes by 0.30 on a coarser mesh of k-points.", "The gradient at Au3 didn't settle, since its Vzz of about +0.72 changes by 0.27 on a coarser mesh of k-points.", "At Au4, Vzz = −7.17 along c and η = 0.37, so ¹⁹⁷Au has C_Q = 94.8 MHz and its NQR line at 48.5 MHz.", "At Au5, Vzz = −4.50 at right angles to c and η = 0.58, so ¹⁹⁷Au has C_Q = 59.6 MHz and its NQR line at 31.4 MHz.", "By Löwdin's projections, Au1's d orbitals hold 9.78 electrons, and dxy + dx²−y² − (dxz + dyz)/2 − dz² is 0.00, with z along the axis of Vzz; Au4's d orbitals hold 9.74 electrons, and dxy + dx²−y² − (dxz + dyz)/2 − dz² is −0.01, with z along the axis of Vzz; Au5's d orbitals hold 9.75 electrons, and dxy + dx²−y² − (dxz + dyz)/2 − dz² is −0.01, with z along the axis of Vzz. These counts move charge from anions to cations, so they compare only between sites with like neighbours, and to about 0.03 electron. A positive imbalance makes Vzz more positive, but uneven p orbitals, which aren't counted, often outweigh it.", "Vzz at other sites: Ag +0.16, Al −0.24. Vzz at Ag is unsure, since it changes much with the k-points.", "At another element's site that isn't called unsure, a coarser mesh of k-points may change the gradient by up to a quarter, or by 0.04 × 10²¹ V/m² where it is small."]}, "run_times": {"this_property": ["r²SCAN single point with electric field gradients (16 atoms, 720 k-points, 800 eV cutoff): 42 s on 16 vCPUs (Intel Xeon).", "r²SCAN single point with electric field gradients (16 atoms, 360 k-points, 800 eV cutoff): 2.6 min on 4 vCPUs (Intel Xeon).", "r²SCAN single point (16 atoms, 768 k-points): 50 s on 16 vCPUs (Intel Xeon).", "Together these used 35 vCPU-minutes."]}}